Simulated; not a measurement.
{"formula": "RbCuCdO2", "space_group": "P2/c", "property": "refractive index and optical absorption", "method": {"name": "r²SCAN by independent particles, moved to HSE06's gap, without excitons, local fields, phonons or spin–orbit coupling", "program": "dft", "known_error": "In our tests on 54 crystals with direct gaps over 1.2 eV, it missed the refractive index measured below the gap by 3% on average, while Abbe numbers were about a quarter too high, and absorption near the edge was often only half the measured."}, "notes": ["The onsets share the error of HSE06's gap. In our tests on 80 compounds of Cu or Ag, HSE06 missed the measured gap by 0.35 eV on average, and was usually too narrow.", "The remaining notes are on the crystal's structure and ground state.", "r²SCAN binds monovalent Cu in oxides too weakly against divalent Cu and the metal, by about 0.1 eV for each Cu atom in our test against measurement. So it makes Cu₂O unstable against CuO and Cu, though the real one is stable.", "r²SCAN puts Cu's and Ag's filled d levels too high, so such a compound's gap is typically 0.8 to 1.5 eV too narrow, and can close."], "structure": {"cell": {"a": 6.362, "b": 4.597, "c": 6.445, "beta": 102.82}, "sites": [["Rb", "2e", 0, 0.2799, 0.25], ["Cu", "2b", 0.5, 0.5, 0], ["Cd", "2f", 0.5, 0.9815, 0.25], ["O", "4g", 0.2983, 0.2142, 0.9639]], "relaxed_in": "r²SCAN", "starting_structure": "a calculated one from the Alexandria database"}, "values": {"refractive_index_at_long_wavelengths": 1.98, "electronic_permittivity": 3.92, "refractive_index_at_589_nm": 2.07, "refractive_index_at_589_nm_by_polarisation": {"nearly perpendicular to the bc plane": 1.96, "along b": 2.05, "at 4° from c": 2.18}, "birefringence_at_long_wavelengths": 0.184, "birefringence_at_589_nm": 0.226, "abbe_number": 15, "onset_of_direct_absorption_at_1_per_μm_eV": 3.25, "onset_above_band_gap_eV": 0.49, "onset_of_direct_absorption_at_10_per_μm_eV": 4.34, "direct_absorption_at_589_nm_per_μm": 0, "efficiency_of_an_ideal_solar_cell_0.5_μm_thick_by_direct_absorption_percent": 2.4}, "ground_state": {"method": "r²SCAN", "program": "dft", "energy_above_hull_meV_per_atom": 48, "magnetic_order": "none"}, "notes_on_the_results": {"notes": ["Every transition is moved up by 0.97 eV, which makes the least direct gap 3.00 eV, as in HSE06. The band gap in HSE06 is 2.76 eV, and without phonons nothing is absorbed between the two.", "The transition across r²SCAN's least direct gap, at Γ, is forbidden or nearly so: its Kane energy 2|p|²/m is under 0.01 eV. The first transition at that point whose mean Kane energy is 1 eV or more lies 1.34 eV higher.", "Some polarisation reaches 1 per μm at 3.17 eV, and at 3.44 eV all of them do, a spread of 0.27 eV. The first polarisation lies along a and the last along b, 90° apart.", "Up to 10 eV, the mean ε₂, smoothed by 0.1 eV, has peaks of 7.2 at 4.8 eV, 2.4 at 7.8 eV and 2.5 at 9.1 eV.", "Sunlight (AM1.5G) offers 3.5 mA/cm² above the band gap of 2.76 eV, of which a film 500 nm thick on a mirror, with no reflection at its front, absorbs 1.1 by direct transitions. With only the radiative loss of a perfect absorber with that gap, a film's efficiency would be 2.4%."]}, "run_times": {"this_property": ["HSE06 single point with band energies (10 atoms, 54 k-points, bands at 7 k-points): 11 s on 16 vCPUs (Intel Xeon).", "r²SCAN single point with independent-particle optics (10 atoms, 90 k-points, 97 bands, k·p interpolation between the k-points): 43 s on 4 vCPUs (Intel Xeon).", "r²SCAN single point with independent-particle optics (10 atoms, 90 k-points, 1 k-point for the optics, 17 empty bands): 14 s on 4 vCPUs (Intel Xeon).", "Together these used 6.7 vCPU-minutes."]}}